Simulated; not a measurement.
{"material": "amorphous Ga₀.₉Sc₀.₁O₁.₅ on GaN", "family": "amorphous insulators on GaN and silicon carbide", "design": {"channel": "GaN", "host": "Ga", "guest": "Sc", "share": 0.1, "nitrogen": 0}, "what": "one periodic stack of amorphous Ga₀.₉Sc₀.₁O₁.₅ and GaN(0001), with two interfaces", "formula": "Ga165Sc5H18N120O84", "method": "Quenched from the melt with the learned potential PET-MAD, and partly relaxed in r²SCAN with the channel's inner planes held. The barriers use this stack's line-up, HSE06 edges for the channel, and dielectric-dependent PBE0 edges for the vibrating glass. The channel is two mirrored halves, whose backs are capped with hydrogen and face each other across a gap.", "check_against_measurements": {"summary": "Barriers for holes were compared with 18 photoemission values from three groups, mostly of simple oxides on GaN. A change of insulator within one group's values was 0.63 eV off, against 1.03 eV for predicting no change, but among the metal oxides alone it was hardly better than predicting no change. Barriers for electrons failed the same check (1.6 eV off, no better than no change), and oxynitrides, the interface's own dipole and the other properties are unchecked.", "properties": {"barrier for holes": {"bar": "missed, with an error in a change of 0.63 eV, where 0.5 was allowed and predicting no change gives 1.03", "least_change_taken_as_resolved": "0.65 eV"}}, "failed": {"barrier for electrons": "an error in a change of 1.63 eV, against a bar of 0.50 and 1.60 for predicting no change"}}, "known_limit": "Against 12 measured cases on GaN and SiC, ten of this method's conduction edges were within about 0.8 eV, as often high as low. MgO's was about 3 eV too low, and that of an oxide of Al and Ti 1.5 eV too high. So a change in the barrier for electrons between insulators was no better than predicting none.", "caveats": ["By our own rule, a cell is partly crystallised if its cations' strongest Bragg peak is over half a perfect crystal's. Glassy ones have 0.15 to 0.4 of it, and some lie between.", "The hybrid's gaps of these glasses can miss those of real films by about 2 eV either way. Silica's is 9.9 eV against a measured 8.9 (Afanas'ev and Stesmans, 2000), and MgO's barriers on GaN are 2.3 eV for holes and 0.1 for electrons, against a measured 1.2 and 2.8 (Supardan and colleagues, 2019)."], "against_photoemission": "This very pair wasn't compared. In the check's Ga₂O₃ on GaN, the insulator's conduction edge over the channel's valence edge is 0.38 eV below one group's measured value, and the barrier for holes is within 0.1 eV of one group's measured value. This design may miss by another amount.", "quench_ps": 14.1, "partly_crystallised": false, "strongest_bragg_peak_of_the_cations": 0.344, "barriers_ev": {"electrons": 0.376, "holes": 1.336}, "r2scan_gap_at_one_k_point_ev": 2.164, "largest_force_left_ev_angstrom": 0.101, "structure_from_learned_potential": {"lattice_angstrom": [[9.567, 5.524, 0.0], [-9.567, 5.524, 0.0], [0.0, 0.0, 45.763]], "sites_fractional": [["Ga", 0.0013, 0.502, 0.6124], ["Ga", 0.1686, 0.8356, 0.6129], ["Ga", 0.002, 0.0001, 0.6138], ["Ga", 0.1661, 0.3364, 0.6118], ["Ga", 0.3352, 0.6663, 0.6128], ["Ga", 0.3327, 0.166, 0.6143], ["Ga", 0.5034, 0.5032, 0.6133], ["Ga", 0.666, 0.8332, 0.6138], ["Ga", 0.5, 0.0014, 0.6118], ["Ga", 0.671, 0.3377, 0.6132], ["Ga", 0.8355, 0.669, 0.6122], ["Ga", 0.8337, 0.1667, 0.613], ["N", 0.1697, 0.6688, 0.5991], ["N", 0.3333, 0.0015, 0.5985], ["N", 0.167, 0.1684, 0.5995], ["N", 0.3355, 0.5009, 0.5987], ["N", 0.5006, 0.8335, 0.5991], ["N", 0.5004, 0.3338, 0.6003], ["N", 0.6686, 0.6691, 0.5988], ["N", 0.8342, 0.9992, 0.5997], ["N", 0.6681, 0.1685, 0.5988], ["N", 0.836, 0.5033, 0.5983], ["N", 0.0025, 0.8354, 0.5989], ["N", 0.9984, 0.3338, 0.5985], ["Ga", 0.1672, 0.6671, 0.5565], ["Ga", 0.3332, 0.0002, 0.5563], ["Ga", 0.1669, 0.1665, 0.5567], ["Ga", 0.3338, 0.5001, 0.5563], ["Ga", 0.5002, 0.8331, 0.5565], ["Ga", 0.5, 0.3332, 0.5571], ["Ga", 0.6669, 0.6671, 0.5565], ["Ga", 0.8334, 0.9998, 0.5569], ["Ga", 0.6671, 0.1672, 0.5564], ["Ga", 0.8338, 0.5005, 0.5562], ["Ga", 0.0005, 0.8339, 0.5564], ["Ga", 0.9995, 0.3332, 0.5562], ["N", 0.0, 0.5, 0.5424], ["N", 0.1667, 0.8333, 0.5424], ["N", 0.0, 0.0, 0.5424], ["N", 0.1667, 0.3333, 0.5424], ["N", 0.3333, 0.6667, 0.5424], ["N", 0.3333, 0.1667, 0.5424], ["N", 0.5, 0.5, 0.5424], ["N", 0.6667, 0.8333, 0.5424], ["N", 0.5, 0.0, 0.5424], ["N", 0.6667, 0.3333, 0.5424], ["N", 0.8333, 0.6667, 0.5424], ["N", 0.8333, 0.1667, 0.5424], ["Ga", 0.0, 0.5, 0.4996], ["Ga", 0.1667, 0.8333, 0.4996], ["Ga", 0.0, 0.0, 0.4996], ["Ga", 0.1667, 0.3333, 0.4996], ["Ga", 0.3333, 0.6667, 0.4996], ["Ga", 0.3333, 0.1667, 0.4996], ["Ga", 0.5, 0.5, 0.4996], ["Ga", 0.6667, 0.8333, 0.4996], ["Ga", 0.5, 0.0, 0.4996], ["Ga", 0.6667, 0.3333, 0.4996], ["Ga", 0.8333, 0.6667, 0.4996], ["Ga", 0.8333, 0.1667, 0.4996], ["N", 0.1667, 0.6667, 0.4856], ["N", 0.3333, 1.0, 0.4856], ["N", 0.1667, 0.1667, 0.4856], ["N", 0.3333, 0.5, 0.4856], ["N", 0.5, 0.8333, 0.4856], ["N", 0.5, 0.3333, 0.4856], ["N", 0.6667, 0.6667, 0.4856], ["N", 0.8333, 1.0, 0.4856], ["N", 0.6667, 0.1667, 0.4856], ["N", 0.8333, 0.5, 0.4856], ["N", 0.0, 0.8333, 0.4856], ["N", 1.0, 0.3333, 0.4856], ["Ga", 0.1667, 0.6667, 0.4428], ["Ga", 0.3333, 1.0, 0.4428], ["Ga", 0.1667, 0.1667, 0.4428], ["Ga", 0.3333, 0.5, 0.4428], ["Ga", 0.5, 0.8333, 0.4428], ["Ga", 0.5, 0.3333, 0.4428], ["Ga", 0.6667, 0.6667, 0.4428], ["Ga", 0.8333, 1.0, 0.4428], ["Ga", 0.6667, 0.1667, 0.4428], ["Ga", 0.8333, 0.5, 0.4428], ["Ga", 0.0, 0.8333, 0.4428], ["Ga", 1.0, 0.3333, 0.4428], ["N", 0.0, 0.5, 0.4289], ["N", 0.1667, 0.8333, 0.4289], ["N", 0.0, 0.0, 0.4289], ["N", 0.1667, 0.3333, 0.4289], ["N", 0.3333, 0.6667, 0.4289], ["N", 0.3333, 0.1667, 0.4289], ["N", 0.5, 0.5, 0.4289], ["N", 0.6667, 0.8333, 0.4289], ["N", 0.5, 0.0, 0.4289], ["N", 0.6667, 0.3333, 0.4289], ["N", 0.8333, 0.6667, 0.4289], ["N", 0.8333, 0.1667, 0.4289], ["Ga", 0.0, 0.5, 0.3861], ["Ga", 0.1667, 0.8333, 0.3861], ["Ga", 0.0, 0.0, 0.3861], ["Ga", 0.1667, 0.3333, 0.3861], ["Ga", 0.3333, 0.6667, 0.3861], ["Ga", 0.3333, 0.1667, 0.3861], ["Ga", 0.5, 0.5, 0.3861], ["Ga", 0.6667, 0.8333, 0.3861], ["Ga", 0.5, 0.0, 0.3861], ["Ga", 0.6667, 0.3333, 0.3861], ["Ga", 0.8333, 0.6667, 0.3861], ["Ga", 0.8333, 0.1667, 0.3861], ["N", 0.1667, 0.6667, 0.3721], ["N", 0.3333, 1.0, 0.3721], ["N", 0.1667, 0.1667, 0.3721], ["N", 0.3333, 0.5, 0.3721], ["N", 0.5, 0.8333, 0.3721], ["N", 0.5, 0.3333, 0.3721], ["N", 0.6667, 0.6667, 0.3721], ["N", 0.8333, 1.0, 0.3721], ["N", 0.6667, 0.1667, 0.3721], ["N", 0.8333, 0.5, 0.3721], ["N", 0.0, 0.8333, 0.3721], ["N", 1.0, 0.3333, 0.3721], ["H", 0.3333, 1.0, 0.3498], ["H", 0.1667, 0.1667, 0.3498], ["H", 0.3333, 0.5, 0.3498], ["H", 0.5, 0.8333, 0.3498], ["H", 0.6667, 0.6667, 0.3498], ["H", 0.6667, 0.1667, 0.3498], ["H", 0.8333, 0.5, 0.3498], ["H", 0.0, 0.8333, 0.3498], ["H", 1.0, 0.3333, 0.3498], ["Ga", 0.0072, 0.5019, 0.9997], ["Ga", 0.1723, 0.8341, 0.0004], ["Ga", 0.0042, 0.0018, 0.0018], ["Ga", 0.1655, 0.3294, 0.0005], ["Ga", 0.3373, 0.6628, 0.0008], ["Ga", 0.3331, 0.1646, 0.9992], ["Ga", 0.505, 0.5004, 0.0021], ["Ga", 0.6723, 0.8345, 0.0028], ["Ga", 0.5027, 0.9952, 0.999], ["Ga", 0.6693, 0.331, 0.9987], ["Ga", 0.8372, 0.6661, 0.0012], ["Ga", 0.8361, 0.1707, 0.0004], ["N", 0.1724, 0.6673, 0.0144], ["N", 0.3393, 0.0012, 0.0136], ["N", 0.1701, 0.1663, 0.0149], ["N", 0.3348, 0.4959, 0.014], ["N", 0.5023, 0.8304, 0.0143], ["N", 0.502, 0.3307, 0.0133], ["N", 0.6719, 0.6674, 0.0156], ["N", 0.8381, 0.0047, 0.0147], ["N", 0.6652, 0.1643, 0.0136], ["N", 0.837, 0.4985, 0.0131], ["N", 0.0039, 0.8328, 0.0141], ["N", 0.003, 0.3356, 0.0148], ["Ga", 0.1672, 0.6666, 0.0568], ["Ga", 0.3345, 0.0005, 0.0563], ["Ga", 0.1675, 0.1669, 0.057], ["Ga", 0.3331, 0.4991, 0.0569], ["Ga", 0.4998, 0.8333, 0.0569], ["Ga", 0.5, 0.332, 0.0563], ["Ga", 0.6675, 0.6667, 0.0576], ["Ga", 0.8344, 0.0016, 0.0571], ["Ga", 0.6661, 0.1663, 0.0563], ["Ga", 0.8338, 0.4992, 0.0563], ["Ga", 0.0007, 0.8332, 0.0569], ["Ga", 0.0004, 0.3339, 0.0569], ["N", 0.0, 0.5, 0.0707], ["N", 0.1667, 0.8333, 0.0707], ["N", 0.0, 0.0, 0.0707], ["N", 0.1667, 0.3333, 0.0707], ["N", 0.3333, 0.6667, 0.0707], ["N", 0.3333, 0.1667, 0.0707], ["N", 0.5, 0.5, 0.0707], ["N", 0.6667, 0.8333, 0.0707], ["N", 0.5, 0.0, 0.0707], ["N", 0.6667, 0.3333, 0.0707], ["N", 0.8333, 0.6667, 0.0707], ["N", 0.8333, 0.1667, 0.0707], ["Ga", 0.0, 0.5, 0.1135], ["Ga", 0.1667, 0.8333, 0.1135], ["Ga", 0.0, 0.0, 0.1135], ["Ga", 0.1667, 0.3333, 0.1135], ["Ga", 0.3333, 0.6667, 0.1135], ["Ga", 0.3333, 0.1667, 0.1135], ["Ga", 0.5, 0.5, 0.1135], ["Ga", 0.6667, 0.8333, 0.1135], ["Ga", 0.5, 0.0, 0.1135], ["Ga", 0.6667, 0.3333, 0.1135], ["Ga", 0.8333, 0.6667, 0.1135], ["Ga", 0.8333, 0.1667, 0.1135], ["N", 0.1667, 0.6667, 0.1275], ["N", 0.3333, 1.0, 0.1275], ["N", 0.1667, 0.1667, 0.1275], ["N", 0.3333, 0.5, 0.1275], ["N", 0.5, 0.8333, 0.1275], ["N", 0.5, 0.3333, 0.1275], ["N", 0.6667, 0.6667, 0.1275], ["N", 0.8333, 1.0, 0.1275], ["N", 0.6667, 0.1667, 0.1275], ["N", 0.8333, 0.5, 0.1275], ["N", 0.0, 0.8333, 0.1275], ["N", 1.0, 0.3333, 0.1275], ["Ga", 0.1667, 0.6667, 0.1703], ["Ga", 0.3333, 1.0, 0.1703], ["Ga", 0.1667, 0.1667, 0.1703], ["Ga", 0.3333, 0.5, 0.1703], ["Ga", 0.5, 0.8333, 0.1703], ["Ga", 0.5, 0.3333, 0.1703], ["Ga", 0.6667, 0.6667, 0.1703], ["Ga", 0.8333, 1.0, 0.1703], ["Ga", 0.6667, 0.1667, 0.1703], ["Ga", 0.8333, 0.5, 0.1703], ["Ga", 0.0, 0.8333, 0.1703], ["Ga", 1.0, 0.3333, 0.1703], ["N", 0.0, 0.5, 0.1842], ["N", 0.1667, 0.8333, 0.1842], ["N", 0.0, 0.0, 0.1842], ["N", 0.1667, 0.3333, 0.1842], ["N", 0.3333, 0.6667, 0.1842], ["N", 0.3333, 0.1667, 0.1842], ["N", 0.5, 0.5, 0.1842], ["N", 0.6667, 0.8333, 0.1842], ["N", 0.5, 0.0, 0.1842], ["N", 0.6667, 0.3333, 0.1842], ["N", 0.8333, 0.6667, 0.1842], ["N", 0.8333, 0.1667, 0.1842], ["Ga", 0.0, 0.5, 0.227], ["Ga", 0.1667, 0.8333, 0.227], ["Ga", 0.0, 0.0, 0.227], ["Ga", 0.1667, 0.3333, 0.227], ["Ga", 0.3333, 0.6667, 0.227], ["Ga", 0.3333, 0.1667, 0.227], ["Ga", 0.5, 0.5, 0.227], ["Ga", 0.6667, 0.8333, 0.227], ["Ga", 0.5, 0.0, 0.227], ["Ga", 0.6667, 0.3333, 0.227], ["Ga", 0.8333, 0.6667, 0.227], ["Ga", 0.8333, 0.1667, 0.227], ["N", 0.1667, 0.6667, 0.241], ["N", 0.3333, 1.0, 0.241], ["N", 0.1667, 0.1667, 0.241], ["N", 0.3333, 0.5, 0.241], ["N", 0.5, 0.8333, 0.241], ["N", 0.5, 0.3333, 0.241], ["N", 0.6667, 0.6667, 0.241], ["N", 0.8333, 1.0, 0.241], ["N", 0.6667, 0.1667, 0.241], ["N", 0.8333, 0.5, 0.241], ["N", 0.0, 0.8333, 0.241], ["N", 1.0, 0.3333, 0.241], ["H", 0.3333, 1.0, 0.2633], ["H", 0.1667, 0.1667, 0.2633], ["H", 0.3333, 0.5, 0.2633], ["H", 0.5, 0.8333, 0.2633], ["H", 0.6667, 0.6667, 0.2633], ["H", 0.6667, 0.1667, 0.2633], ["H", 0.8333, 0.5, 0.2633], ["H", 0.0, 0.8333, 0.2633], ["H", 1.0, 0.3333, 0.2633], ["Ga", 0.2537, 0.4479, 0.7879], ["O", 0.8347, 0.6705, 0.6526], ["O", 0.8351, 0.2133, 0.9618], ["O", 0.6934, 0.8451, 0.9627], ["Ga", 0.0052, 0.5115, 0.7923], ["Ga", 0.1973, 0.6738, 0.9428], ["Ga", 0.7911, 0.2155, 0.8316], ["O", 0.5089, 0.5306, 0.6533], ["O", 0.7402, 0.8985, 0.7553], ["Ga", 0.8469, 0.4983, 0.677], ["O", 0.3417, 0.9575, 0.7478], ["O", 0.4827, 0.8361, 0.7539], ["O", 0.6404, 0.9816, 0.6991], ["O", 0.1129, 0.446, 0.8105], ["O", 0.1846, 0.0408, 0.9075], ["Sc", 0.8314, 0.9971, 0.6829], ["O", 0.0594, 0.9062, 0.7622], ["Ga", 0.4205, 0.5584, 0.9371], ["Ga", 0.1639, 0.1545, 0.6764], ["Ga", 0.0918, 0.2896, 0.8338], ["O", 0.9749, 0.0579, 0.8591], ["O", 0.64, 0.3565, 0.7576], ["O", 0.834, 0.8227, 0.6965], ["O", 0.6395, 0.8114, 0.8144], ["O", 0.7163, 0.0415, 0.9156], ["O", 0.7112, 0.8989, 0.8658], ["O", 0.8168, 0.4788, 0.8648], ["O", 0.9996, 0.9892, 0.961], ["O", 0.7001, 0.3478, 0.6526], ["Ga", 0.8451, 0.8356, 0.9461], ["O", 0.6696, 0.3433, 0.9577], ["O", 0.0113, 0.5068, 0.6527], ["O", 0.0047, 0.6669, 0.6948], ["O", 0.215, 0.0608, 0.8365], ["Ga", 0.1071, 0.0008, 0.8702], ["O", 0.1952, 0.3953, 0.7497], ["O", 0.1563, 0.5064, 0.6973], ["O", 0.3374, 0.8271, 0.694], ["O", 0.8177, 0.0849, 0.8104], ["O", 0.492, 0.2846, 0.8634], ["Ga", 0.1021, 0.4861, 0.7353], ["O", 0.5311, 0.969, 0.8092], ["O", 0.9771, 0.6478, 0.8086], ["O", 0.6241, 0.611, 0.8546], ["O", 0.0131, 0.1731, 0.695], ["Ga", 0.215, 0.0128, 0.7393], ["O", 0.658, 0.8296, 0.6548], ["O", 0.5104, 0.9811, 0.9581], ["O", 0.2375, 0.3234, 0.8592], ["O", 0.009, 0.822, 0.8543], ["Ga", 0.3906, 0.0086, 0.8186], ["O", 0.1963, 0.8273, 0.9609], ["O", 0.8524, 0.3405, 0.6958], ["O", 0.901, 0.8713, 0.8047], ["Ga", 0.6718, 0.5004, 0.9434], ["O", 0.1317, 0.294, 0.9612], ["O", 0.9507, 0.2952, 0.8563], ["O", 0.8356, 0.8586, 0.9072], ["O", 0.837, 0.1627, 0.6537], ["O", 0.281, 0.7986, 0.912], ["Ga", 0.4965, 0.8189, 0.6777], ["O", 0.3368, 0.6587, 0.6542], ["Sc", 0.5545, 0.696, 0.7471], ["Ga", 0.3101, 0.3412, 0.7319], ["O", 0.3441, 0.6509, 0.9594], ["Ga", 0.5882, 0.8889, 0.937], ["Ga", 0.5146, 0.9996, 0.7285], ["Ga", 0.0011, 0.3374, 0.94], ["O", 0.0465, 0.5148, 0.9596], ["Ga", 0.9689, 0.4367, 0.8826], ["O", 0.5206, 0.1379, 0.9144], ["O", 0.3717, 0.9602, 0.8597], ["O", 0.1667, 0.3502, 0.6521], ["Ga", 0.3397, 0.9976, 0.6754], ["Ga", 0.3464, 0.259, 0.8321], ["O", 0.936, 0.4194, 0.7554], ["Ga", 0.281, 0.7604, 0.8727], ["Ga", 0.5435, 0.6157, 0.8173], ["O", 0.168, 0.9977, 0.6998], ["O", 0.7308, 0.6657, 0.7569], ["O", 0.0306, 0.1838, 0.9125], ["Sc", 0.0812, 0.874, 0.8089], ["O", 0.4121, 0.731, 0.8565], ["O", 0.5303, 0.5199, 0.9621], ["O", 0.4928, 0.1181, 0.7017], ["Ga", 0.9925, 0.8214, 0.6781], ["Ga", 0.6631, 0.7261, 0.8881], ["O", 0.8255, 0.6677, 0.9599], ["O", 0.1679, 0.6253, 0.7639], ["Ga", 0.6979, 0.1985, 0.9328], ["Ga", 0.1956, 0.3495, 0.8957], ["Ga", 0.5133, 0.1338, 0.8747], ["O", 0.0937, 0.6182, 0.8669], ["O", 0.1682, 0.834, 0.6539], ["Ga", 0.8598, 0.0383, 0.8934], ["O", 0.8581, 0.3383, 0.9138], ["Ga", 0.9558, 0.6406, 0.8485], ["Ga", 0.1467, 0.1444, 0.9399], ["O", 0.005, 0.9922, 0.6547], ["O", 0.1256, 0.463, 0.908], ["Ga", 0.6691, 0.5066, 0.7354], ["O", 0.2964, 0.1342, 0.9594], ["O", 0.2104, 0.2767, 0.8057], ["O", 0.6632, 0.5524, 0.9061], ["O", 0.3059, 0.135, 0.6541], ["Ga", 0.7576, 0.2889, 0.7661], ["O", 0.25, 0.8491, 0.8027], ["O", 0.312, 0.1993, 0.7524], ["O", 0.5067, 0.6653, 0.701], ["Ga", 0.6732, 0.6625, 0.6763], ["Ga", 0.4742, 0.3128, 0.777], ["Ga", 0.6404, 0.461, 0.8701], ["O", 0.7032, 0.5225, 0.6972], ["Ga", 0.3105, 0.8016, 0.7689], ["Ga", 0.342, 0.4985, 0.6729], ["O", 0.8126, 0.3451, 0.8048], ["Ga", 0.6612, 0.9691, 0.7817], ["O", 0.4395, 0.1822, 0.8062], ["O", 0.4965, 0.0029, 0.6518], ["Sc", 0.3233, 0.9959, 0.9324], ["Ga", 0.0014, 0.3284, 0.6757], ["Ga", 0.8701, 0.847, 0.7641], ["O", 0.4928, 0.4278, 0.8107], ["Sc", 0.6679, 0.1791, 0.6768], ["Ga", 0.8291, 0.9408, 0.8307], ["O", 0.6507, 0.112, 0.8573], ["O", 0.4854, 0.469, 0.7463], ["O", 0.6622, 0.1073, 0.7565], ["O", 0.3414, 0.3924, 0.919], ["O", 0.4223, 0.6092, 0.7875], ["O", 0.3067, 0.333, 0.6932], ["Ga", 0.1663, 0.6726, 0.677], ["O", 0.531, 0.7223, 0.9151], ["Ga", 0.5595, 0.8931, 0.8434]]}, "structure_after_r2scan": {"lattice_angstrom": [[9.567, 5.524, 0.0], [-9.567, 5.524, 0.0], [0.0, 0.0, 45.763]], "sites_fractional": [["Ga", 0.0005, 0.5027, 0.6122], ["Ga", 0.1686, 0.8362, 0.6128], ["Ga", 0.0011, 0.0006, 0.6137], ["Ga", 0.1658, 0.3377, 0.6117], ["Ga", 0.3344, 0.6673, 0.6127], ["Ga", 0.3316, 0.1665, 0.6141], ["Ga", 0.5028, 0.5039, 0.6133], ["Ga", 0.6657, 0.834, 0.6136], ["Ga", 0.4998, 0.0023, 0.6115], ["Ga", 0.6705, 0.3384, 0.6132], ["Ga", 0.835, 0.6695, 0.6123], ["Ga", 0.8328, 0.1673, 0.613], ["N", 0.1692, 0.6694, 0.599], ["N", 0.333, 0.0024, 0.5985], ["N", 0.1662, 0.1692, 0.5995], ["N", 0.3355, 0.5023, 0.5987], ["N", 0.5003, 0.8342, 0.599], ["N", 0.4998, 0.3345, 0.6003], ["N", 0.6684, 0.6697, 0.5988], ["N", 0.8337, 0.0001, 0.5996], ["N", 0.6678, 0.1695, 0.5988], ["N", 0.8353, 0.5041, 0.5983], ["N", 0.0023, 0.836, 0.599], ["N", 0.9978, 0.3345, 0.5985], ["Ga", 0.1672, 0.6672, 0.5564], ["Ga", 0.3331, 0.0004, 0.5563], ["Ga", 0.1667, 0.1667, 0.5568], ["Ga", 0.3339, 0.5005, 0.5563], ["Ga", 0.5002, 0.8333, 0.5564], ["Ga", 0.4998, 0.3333, 0.5571], ["Ga", 0.6669, 0.6672, 0.5565], ["Ga", 0.8334, 0.9999, 0.5568], ["Ga", 0.6672, 0.1674, 0.5564], ["Ga", 0.8335, 0.5005, 0.5562], ["Ga", 0.0004, 0.8338, 0.5565], ["Ga", 0.9994, 0.3333, 0.5562], ["N", 0.0, 0.5, 0.5424], ["N", 0.1667, 0.8333, 0.5424], ["N", 0.0, 0.0, 0.5424], ["N", 0.1667, 0.3333, 0.5424], ["N", 0.3333, 0.6667, 0.5424], ["N", 0.3333, 0.1667, 0.5424], ["N", 0.5, 0.5, 0.5424], ["N", 0.6667, 0.8333, 0.5424], ["N", 0.5, 0.0, 0.5424], ["N", 0.6667, 0.3333, 0.5424], ["N", 0.8333, 0.6667, 0.5424], ["N", 0.8333, 0.1667, 0.5424], ["Ga", 0.0, 0.5, 0.4996], ["Ga", 0.1667, 0.8333, 0.4996], ["Ga", 0.0, 0.0, 0.4996], ["Ga", 0.1667, 0.3333, 0.4996], ["Ga", 0.3333, 0.6667, 0.4996], ["Ga", 0.3333, 0.1667, 0.4996], ["Ga", 0.5, 0.5, 0.4996], ["Ga", 0.6667, 0.8333, 0.4996], ["Ga", 0.5, 0.0, 0.4996], ["Ga", 0.6667, 0.3333, 0.4996], ["Ga", 0.8333, 0.6667, 0.4996], ["Ga", 0.8333, 0.1667, 0.4996], ["N", 0.1667, 0.6667, 0.4856], ["N", 0.3333, 1.0, 0.4856], ["N", 0.1667, 0.1667, 0.4856], ["N", 0.3333, 0.5, 0.4856], ["N", 0.5, 0.8333, 0.4856], ["N", 0.5, 0.3333, 0.4856], ["N", 0.6667, 0.6667, 0.4856], ["N", 0.8333, 1.0, 0.4856], ["N", 0.6667, 0.1667, 0.4856], ["N", 0.8333, 0.5, 0.4856], ["N", 0.0, 0.8333, 0.4856], ["N", 1.0, 0.3333, 0.4856], ["Ga", 0.1667, 0.6667, 0.4428], ["Ga", 0.3333, 1.0, 0.4428], ["Ga", 0.1667, 0.1667, 0.4428], ["Ga", 0.3333, 0.5, 0.4428], ["Ga", 0.5, 0.8333, 0.4428], ["Ga", 0.5, 0.3333, 0.4428], ["Ga", 0.6667, 0.6667, 0.4428], ["Ga", 0.8333, 1.0, 0.4428], ["Ga", 0.6667, 0.1667, 0.4428], ["Ga", 0.8333, 0.5, 0.4428], ["Ga", 0.0, 0.8333, 0.4428], ["Ga", 1.0, 0.3333, 0.4428], ["N", 0.0, 0.5, 0.4289], ["N", 0.1667, 0.8333, 0.4289], ["N", 0.0, 0.0, 0.4289], ["N", 0.1667, 0.3333, 0.4289], ["N", 0.3333, 0.6667, 0.4289], ["N", 0.3333, 0.1667, 0.4289], ["N", 0.5, 0.5, 0.4289], ["N", 0.6667, 0.8333, 0.4289], ["N", 0.5, 0.0, 0.4289], ["N", 0.6667, 0.3333, 0.4289], ["N", 0.8333, 0.6667, 0.4289], ["N", 0.8333, 0.1667, 0.4289], ["Ga", 0.0, 0.5, 0.3861], ["Ga", 0.1667, 0.8333, 0.3861], ["Ga", 0.0, 0.0, 0.3861], ["Ga", 0.1667, 0.3333, 0.3861], ["Ga", 0.3333, 0.6667, 0.3861], ["Ga", 0.3333, 0.1667, 0.3861], ["Ga", 0.5, 0.5, 0.3861], ["Ga", 0.6667, 0.8333, 0.3861], ["Ga", 0.5, 0.0, 0.3861], ["Ga", 0.6667, 0.3333, 0.3861], ["Ga", 0.8333, 0.6667, 0.3861], ["Ga", 0.8333, 0.1667, 0.3861], ["N", 0.1667, 0.6667, 0.3721], ["N", 0.3333, 1.0, 0.3721], ["N", 0.1667, 0.1667, 0.3721], ["N", 0.3333, 0.5, 0.3721], ["N", 0.5, 0.8333, 0.3721], ["N", 0.5, 0.3333, 0.3721], ["N", 0.6667, 0.6667, 0.3721], ["N", 0.8333, 1.0, 0.3721], ["N", 0.6667, 0.1667, 0.3721], ["N", 0.8333, 0.5, 0.3721], ["N", 0.0, 0.8333, 0.3721], ["N", 1.0, 0.3333, 0.3721], ["H", 0.3333, 1.0, 0.3498], ["H", 0.1667, 0.1667, 0.3498], ["H", 0.3333, 0.5, 0.3498], ["H", 0.5, 0.8333, 0.3498], ["H", 0.6667, 0.6667, 0.3498], ["H", 0.6667, 0.1667, 0.3498], ["H", 0.8333, 0.5, 0.3498], ["H", 0.0, 0.8333, 0.3498], ["H", 1.0, 0.3333, 0.3498], ["Ga", 0.0029, 0.5001, 0.9998], ["Ga", 0.1684, 0.832, 0.0002], ["Ga", 0.0005, 0.0, 0.0012], ["Ga", 0.1604, 0.327, 0.0004], ["Ga", 0.3326, 0.661, 0.0005], ["Ga", 0.329, 0.163, 0.9989], ["Ga", 0.5007, 0.499, 0.002], ["Ga", 0.6682, 0.833, 0.0026], ["Ga", 0.4986, 0.9938, 0.9989], ["Ga", 0.665, 0.3293, 0.9986], ["Ga", 0.8334, 0.6646, 0.0008], ["Ga", 0.8318, 0.169, 0.0002], ["N", 0.1688, 0.6656, 0.0144], ["N", 0.3354, 0.9996, 0.0135], ["N", 0.1661, 0.1644, 0.0148], ["N", 0.3307, 0.4943, 0.0139], ["N", 0.4984, 0.8287, 0.0141], ["N", 0.4983, 0.3294, 0.0133], ["N", 0.6684, 0.6661, 0.0154], ["N", 0.8347, 0.0032, 0.0145], ["N", 0.6615, 0.163, 0.0137], ["N", 0.8331, 0.4971, 0.013], ["N", 0.0003, 0.8312, 0.0139], ["N", 0.9986, 0.3338, 0.0149], ["Ga", 0.1668, 0.6665, 0.0568], ["Ga", 0.3341, 0.0004, 0.0562], ["Ga", 0.1671, 0.1667, 0.0569], ["Ga", 0.3325, 0.4991, 0.0568], ["Ga", 0.4993, 0.8331, 0.0568], ["Ga", 0.4996, 0.3319, 0.0562], ["Ga", 0.6672, 0.6667, 0.0575], ["Ga", 0.8341, 0.0014, 0.057], ["Ga", 0.6656, 0.1662, 0.0563], ["Ga", 0.8333, 0.4992, 0.0562], ["Ga", 0.0003, 0.833, 0.0567], ["Ga", 0.9999, 0.3336, 0.0569], ["N", 0.0, 0.5, 0.0707], ["N", 0.1667, 0.8333, 0.0707], ["N", 0.0, 0.0, 0.0707], ["N", 0.1667, 0.3333, 0.0707], ["N", 0.3333, 0.6667, 0.0707], ["N", 0.3333, 0.1667, 0.0707], ["N", 0.5, 0.5, 0.0707], ["N", 0.6667, 0.8333, 0.0707], ["N", 0.5, 0.0, 0.0707], ["N", 0.6667, 0.3333, 0.0707], ["N", 0.8333, 0.6667, 0.0707], ["N", 0.8333, 0.1667, 0.0707], ["Ga", 0.0, 0.5, 0.1135], ["Ga", 0.1667, 0.8333, 0.1135], ["Ga", 0.0, 0.0, 0.1135], ["Ga", 0.1667, 0.3333, 0.1135], ["Ga", 0.3333, 0.6667, 0.1135], ["Ga", 0.3333, 0.1667, 0.1135], ["Ga", 0.5, 0.5, 0.1135], ["Ga", 0.6667, 0.8333, 0.1135], ["Ga", 0.5, 0.0, 0.1135], ["Ga", 0.6667, 0.3333, 0.1135], ["Ga", 0.8333, 0.6667, 0.1135], ["Ga", 0.8333, 0.1667, 0.1135], ["N", 0.1667, 0.6667, 0.1275], ["N", 0.3333, 1.0, 0.1275], ["N", 0.1667, 0.1667, 0.1275], ["N", 0.3333, 0.5, 0.1275], ["N", 0.5, 0.8333, 0.1275], ["N", 0.5, 0.3333, 0.1275], ["N", 0.6667, 0.6667, 0.1275], ["N", 0.8333, 1.0, 0.1275], ["N", 0.6667, 0.1667, 0.1275], ["N", 0.8333, 0.5, 0.1275], ["N", 0.0, 0.8333, 0.1275], ["N", 1.0, 0.3333, 0.1275], ["Ga", 0.1667, 0.6667, 0.1703], ["Ga", 0.3333, 1.0, 0.1703], ["Ga", 0.1667, 0.1667, 0.1703], ["Ga", 0.3333, 0.5, 0.1703], ["Ga", 0.5, 0.8333, 0.1703], ["Ga", 0.5, 0.3333, 0.1703], ["Ga", 0.6667, 0.6667, 0.1703], ["Ga", 0.8333, 1.0, 0.1703], ["Ga", 0.6667, 0.1667, 0.1703], ["Ga", 0.8333, 0.5, 0.1703], ["Ga", 0.0, 0.8333, 0.1703], ["Ga", 1.0, 0.3333, 0.1703], ["N", 0.0, 0.5, 0.1842], ["N", 0.1667, 0.8333, 0.1842], ["N", 0.0, 0.0, 0.1842], ["N", 0.1667, 0.3333, 0.1842], ["N", 0.3333, 0.6667, 0.1842], ["N", 0.3333, 0.1667, 0.1842], ["N", 0.5, 0.5, 0.1842], ["N", 0.6667, 0.8333, 0.1842], ["N", 0.5, 0.0, 0.1842], ["N", 0.6667, 0.3333, 0.1842], ["N", 0.8333, 0.6667, 0.1842], ["N", 0.8333, 0.1667, 0.1842], ["Ga", 0.0, 0.5, 0.227], ["Ga", 0.1667, 0.8333, 0.227], ["Ga", 0.0, 0.0, 0.227], ["Ga", 0.1667, 0.3333, 0.227], ["Ga", 0.3333, 0.6667, 0.227], ["Ga", 0.3333, 0.1667, 0.227], ["Ga", 0.5, 0.5, 0.227], ["Ga", 0.6667, 0.8333, 0.227], ["Ga", 0.5, 0.0, 0.227], ["Ga", 0.6667, 0.3333, 0.227], ["Ga", 0.8333, 0.6667, 0.227], ["Ga", 0.8333, 0.1667, 0.227], ["N", 0.1667, 0.6667, 0.241], ["N", 0.3333, 1.0, 0.241], ["N", 0.1667, 0.1667, 0.241], ["N", 0.3333, 0.5, 0.241], ["N", 0.5, 0.8333, 0.241], ["N", 0.5, 0.3333, 0.241], ["N", 0.6667, 0.6667, 0.241], ["N", 0.8333, 1.0, 0.241], ["N", 0.6667, 0.1667, 0.241], ["N", 0.8333, 0.5, 0.241], ["N", 0.0, 0.8333, 0.241], ["N", 1.0, 0.3333, 0.241], ["H", 0.3333, 1.0, 0.2633], ["H", 0.1667, 0.1667, 0.2633], ["H", 0.3333, 0.5, 0.2633], ["H", 0.5, 0.8333, 0.2633], ["H", 0.6667, 0.6667, 0.2633], ["H", 0.6667, 0.1667, 0.2633], ["H", 0.8333, 0.5, 0.2633], ["H", 0.0, 0.8333, 0.2633], ["H", 1.0, 0.3333, 0.2633], ["Ga", 0.2378, 0.4502, 0.7869], ["O", 0.8339, 0.6721, 0.6528], ["O", 0.8246, 0.2092, 0.9616], ["O", 0.6849, 0.8423, 0.9624], ["Ga", 0.9898, 0.5152, 0.7914], ["Ga", 0.1867, 0.6678, 0.942], ["Ga", 0.7755, 0.2151, 0.8316], ["O", 0.5079, 0.5343, 0.6531], ["O", 0.7259, 0.8984, 0.7555], ["Ga", 0.8446, 0.5039, 0.677], ["O", 0.3278, 0.9588, 0.7473], ["O", 0.4679, 0.836, 0.7532], ["O", 0.6382, 0.9853, 0.6987], ["O", 0.1003, 0.4538, 0.8098], ["O", 0.1724, 0.0393, 0.9075], ["Sc", 0.8282, 0.0009, 0.683], ["O", 0.0447, 0.9069, 0.7621], ["Ga", 0.4102, 0.5537, 0.9368], ["Ga", 0.1613, 0.1566, 0.6764], ["Ga", 0.0819, 0.3028, 0.8333], ["O", 0.9575, 0.0527, 0.86], ["O", 0.6226, 0.3554, 0.7573], ["O", 0.8307, 0.8262, 0.6965], ["O", 0.6248, 0.8077, 0.8142], ["O", 0.7031, 0.0379, 0.9155], ["O", 0.6936, 0.8954, 0.8659], ["O", 0.8007, 0.4761, 0.8646], ["O", 0.9922, 0.9857, 0.9605], ["O", 0.6984, 0.3506, 0.6526], ["Ga", 0.8366, 0.8331, 0.9457], ["O", 0.6595, 0.3402, 0.9576], ["O", 0.0089, 0.5103, 0.6525], ["O", 0.0042, 0.672, 0.6948], ["O", 0.1968, 0.0629, 0.8365], ["Ga", 0.0917, 0.9983, 0.8705], ["O", 0.176, 0.3947, 0.749], ["O", 0.1525, 0.5117, 0.6974], ["O", 0.3385, 0.8336, 0.6943], ["O", 0.8004, 0.0827, 0.8107], ["O", 0.4748, 0.2827, 0.8631], ["Ga", 0.0835, 0.4873, 0.7344], ["O", 0.5151, 0.9654, 0.8088], ["O", 0.9605, 0.6485, 0.8084], ["O", 0.6071, 0.6072, 0.8546], ["O", 0.0113, 0.1777, 0.6943], ["Ga", 0.2003, 0.0132, 0.7396], ["O", 0.6574, 0.8321, 0.6545], ["O", 0.5024, 0.9787, 0.9581], ["O", 0.2252, 0.3314, 0.8587], ["O", 0.9975, 0.8206, 0.8543], ["Ga", 0.3775, 0.0081, 0.8185], ["O", 0.1876, 0.8219, 0.9607], ["O", 0.8525, 0.3459, 0.6958], ["O", 0.8871, 0.8724, 0.8048], ["Ga", 0.6625, 0.4979, 0.9432], ["O", 0.1196, 0.2885, 0.9615], ["O", 0.9367, 0.2967, 0.8558], ["O", 0.8221, 0.8549, 0.9069], ["O", 0.8349, 0.1662, 0.6536], ["O", 0.2682, 0.7953, 0.9115], ["Ga", 0.4958, 0.8237, 0.6772], ["O", 0.3354, 0.6638, 0.6542], ["Sc", 0.5406, 0.6961, 0.7471], ["Ga", 0.2928, 0.3423, 0.7317], ["O", 0.3334, 0.6455, 0.9591], ["Ga", 0.5774, 0.8848, 0.937], ["Ga", 0.4995, 0.996, 0.7277], ["Ga", 0.989, 0.3333, 0.94], ["O", 0.0366, 0.5106, 0.9597], ["Ga", 0.9536, 0.4359, 0.8828], ["O", 0.5069, 0.1333, 0.9142], ["O", 0.3528, 0.9592, 0.8595], ["O", 0.1663, 0.3578, 0.6518], ["Ga", 0.3387, 0.0004, 0.6745], ["Ga", 0.3282, 0.2581, 0.8316], ["O", 0.9181, 0.4234, 0.7547], ["Ga", 0.2646, 0.7598, 0.8721], ["Ga", 0.5271, 0.613, 0.8171], ["O", 0.1582, 0.9985, 0.6997], ["O", 0.7155, 0.6655, 0.7567], ["O", 0.0182, 0.1836, 0.9125], ["Sc", 0.0675, 0.8761, 0.8091], ["O", 0.393, 0.7278, 0.8555], ["O", 0.5204, 0.5163, 0.9619], ["O", 0.4879, 0.1205, 0.7011], ["Ga", 0.9912, 0.8272, 0.679], ["Ga", 0.6491, 0.724, 0.8877], ["O", 0.8168, 0.6649, 0.9595], ["O", 0.1522, 0.6274, 0.7629], ["Ga", 0.6852, 0.194, 0.9326], ["Ga", 0.1813, 0.3486, 0.8956], ["Ga", 0.4966, 0.1322, 0.8745], ["O", 0.0778, 0.6161, 0.8667], ["O", 0.1713, 0.837, 0.6537], ["Ga", 0.846, 0.035, 0.8936], ["O", 0.8445, 0.3347, 0.9137], ["Ga", 0.9399, 0.6384, 0.8482], ["Ga", 0.139, 0.1445, 0.9395], ["O", 0.0027, 0.9942, 0.6545], ["O", 0.1127, 0.4633, 0.9082], ["Ga", 0.653, 0.5063, 0.7352], ["O", 0.2874, 0.1307, 0.9594], ["O", 0.1928, 0.2791, 0.8052], ["O", 0.6489, 0.5486, 0.9061], ["O", 0.3029, 0.1363, 0.6539], ["Ga", 0.7412, 0.2892, 0.7658], ["O", 0.2353, 0.8507, 0.8021], ["O", 0.295, 0.2, 0.752], ["O", 0.5002, 0.6675, 0.7004], ["Ga", 0.6723, 0.6662, 0.6762], ["Ga", 0.457, 0.3109, 0.7766], ["Ga", 0.6239, 0.4579, 0.87], ["O", 0.699, 0.5263, 0.6975], ["Ga", 0.2961, 0.8029, 0.7685], ["Ga", 0.3432, 0.504, 0.6732], ["O", 0.7983, 0.3437, 0.8043], ["Ga", 0.6485, 0.9718, 0.7812], ["O", 0.42, 0.1791, 0.8056], ["O", 0.4962, 0.005, 0.6515], ["Sc", 0.3108, 0.9915, 0.9322], ["Ga", 0.0017, 0.3347, 0.6752], ["Ga", 0.8549, 0.8458, 0.7645], ["O", 0.4745, 0.4257, 0.8102], ["Sc", 0.6673, 0.1833, 0.6772], ["Ga", 0.8144, 0.9402, 0.8309], ["O", 0.6335, 0.1119, 0.8567], ["O", 0.4698, 0.4704, 0.7456], ["O", 0.6477, 0.1078, 0.7558], ["O", 0.3249, 0.386, 0.9192], ["O", 0.4075, 0.6093, 0.7871], ["O", 0.3034, 0.3355, 0.693], ["Ga", 0.1658, 0.6769, 0.6769], ["O", 0.5173, 0.7183, 0.9149], ["Ga", 0.5436, 0.8864, 0.8424]]}, "definitions": "The barrier for holes is the channel's valence edge less the insulator's, and that for electrons is the insulator's conduction edge less the channel's. By our own rule, the glass's valence edge passes over one filled level for every 20 anions, which in oxides usually puts it 0.2 to 0.7 eV under the highest, and with nitrogen can put it further. Its conduction edge passes over up to as many empty levels that are spread over fewer than ten atoms.", "run_times": ["r²SCAN and HSE06 on the channel's crystal (4 atoms): 11 s on 16 vCPUs (Intel Xeon).", "melt, quench and vibrations of the glass with PET-MAD, 6 runs (125 atoms): 2,678 to 3,683 s each on 4 vCPUs (AMD EPYC).", "r²SCAN relaxation of the glass in the DFT code, 6 runs (125 atoms): 161 to 437 s each on 16 vCPUs (AMD EPYC, Intel Xeon).", "levels of the glass in the DFT code, once with HSE06 and twice with dielectric-dependent PBE0, 6 runs (125 atoms): 468 to 979 s each on 16 vCPUs (AMD EPYC, Intel Xeon).", "melt and quench of the insulator on the channel with PET-MAD, 10 runs (302 atoms): 877 to 12,246 s each on 16 vCPUs (AMD EPYC, Intel Xeon).", "r²SCAN relaxation of the stack in the DFT code, 10 runs (392 atoms): 328 to 1,201 s each on 16 vCPUs (AMD EPYC, Intel Xeon)."]}